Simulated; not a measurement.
{"formula": "RbGdMnTe3", "space_group": "Cmcm", "property": "magnetic ordering temperature, exchange couplings and magnons", "method": {"name": "r²SCAN linear response, with a classical Monte Carlo", "program": "The DFT code and UppASD 6.0.2"}, "notes": ["The spins are turned slightly, with all the electrons free to relax, and the energy is mapped on E = −Σ J e·e over pairs of unit vectors, so a positive J favours parallel spins.", "The Curie–Weiss temperature is much rougher than an ordering temperature, and can have the wrong sign where couplings compete.", "A coupling's neighbours are the number of such pairs that an atom of its first site has, on average.", "The values leave out spin–orbit coupling.", "The remaining notes are on the crystal's structure and ground state.", "Without a U, the gap in r²SCAN+rVV10 of a compound with moments on an open d shell can be several times too narrow.", "With spin–orbit coupling a gap in r²SCAN+rVV10 is usually too narrow, so it needn't be nearer the real one than the gap without.", "r²SCAN+rVV10 can choose the wrong magnetic order, or give one to a crystal that really has none."], "caution": "Some of these results are doubtful; see the notes after them.", "values": {"neel_temperature_K": 75, "mean_field_temperature_K": 169, "curie_weiss_temperature_K": -102, "model_keeps_the_order": true, "magnon_bandwidth_meV": 21, "mean_spins_with_what_they_induce_μB": {"Gd": 7.01, "Mn": 4.86}, "chief_couplings": [{"pair": "Gd–Mn", "distance_Å": 3.74, "neighbours": 2, "spins": "opposed", "J_meV": -2.4}, {"pair": "Gd–Mn", "distance_Å": 3.74, "neighbours": 2, "spins": "parallel", "J_meV": -1.7}, {"pair": "Gd–Gd", "distance_Å": 4.45, "neighbours": 2, "spins": "opposed", "J_meV": -0.24}, {"pair": "Gd–Gd", "distance_Å": 5.88, "neighbours": 2, "spins": "opposed", "J_meV": -0.6}, {"pair": "Mn–Mn", "distance_Å": 4.45, "neighbours": 2, "spins": "opposed", "J_meV": -13.1}, {"pair": "Mn–Mn", "distance_Å": 6.01, "neighbours": 2, "spins": "parallel", "J_meV": -3.1}, {"pair": "Mn–Mn", "distance_Å": 7.47, "neighbours": 4, "spins": "opposed", "J_meV": -5.9}, {"pair": "Mn–Mn", "distance_Å": 9.22, "neighbours": 4, "spins": "half opposed", "J_meV": -0.22}]}, "structure": {"cell": {"a": 4.448, "b": 15.92, "c": 11.76}, "sites": [["Rb", "4c", 0, 0.2538, 0.25], ["Gd", "4a", 0, 0, 0], ["Mn", "4c", 0, 0.5383, 0.25], ["Te", "4c", 0, 0.9356, 0.25], ["Te", "8f", 0, 0.37, 0.5578]], "relaxed_in": "r²SCAN+rVV10", "starting_structure": "a calculated one from the Open Quantum Materials Database"}, "ground_state": {"method": "r²SCAN+rVV10", "program": "dft", "energy_above_hull_meV_per_atom": 0, "magnetic_order": "antiferromagnetic"}, "notes_on_the_results": {"notes": ["In this calculation it is an insulator.", "All of one atom's couplings add up to: Gd +2.89, Mn +45.0 meV. In such a sum each counts as positive where it favours this order. The model fades them out between 7 and 14 Å, and each sum is of the faded ones, though the chief couplings are given whole. Pairs that the crystal's symmetry relates have different couplings in this order, which no Heisenberg model on a rigid lattice would give. The couplings are therefore averaged for all but the magnons, and then add up to: Gd +1.56, Mn +43.7 meV. In the model, parallel spins lie 29 meV per spin above this order, with the structure held.", "This order isn't quite stable in the model, but cooling it in UppASD finds nothing that is lower by a thousandth of its energy.", "Near its ordering temperature its more weakly coupled spins have lost most of their order, which loosens the ties among the rest. So that temperature is from a second Monte Carlo, on a larger sample that is shaped for the stiffness left there. It is only an estimate, and may be the temperature at which the order spreads across one of that sample's layers. In one direction its order has next to no stiffness, since its layers or chains are hardly coupled or since couplings cancel, and a lone layer or chain of such spins never quite orders. So the Monte Carlo's figure is only an estimate: the temperature at which the order spreads across the finite sample that was simulated, or across one of its layers. Whether and where the real crystal orders would depend on its anisotropy and on quantum fluctuations, which are left out.", "The magnons are from linear spin-wave theory without anisotropy, and a softer mode lies below the long waves, so no speed is given for them.", "The response is on a k-mesh of 24 points, with a smearing of 0.05 eV.", "With the same couplings, quantum spins that all had one S would have mean-field and Curie–Weiss temperatures (S + 1)/S times as large as these classical ones. But the model's moments differ in size, and if the real spins do too, no such factor holds.", "For Cr, Mn, Fe and Ni, r²SCAN's couplings are usually too strong (judging by Alaei et al., arXiv:2504.15764). Classical spins order too low, which partly hides that in the temperature.", "The remaining notes are on the crystal's structure and ground state.", "In its magnetic order, a distortion shifts atoms by up to 0.02 Å, which is averaged out in the structure that is given.", "The ground state's band edges weren't searched for again with spin–orbit coupling, so its gap with that may be too wide."]}, "run_times": {"this_property": ["r²SCAN single point (24 atoms, 20 k-points, spin-polarised, light settings): 14 s on 16 vCPUs (Intel Xeon).", "r²SCAN single point with exchange couplings (24 atoms, 24 k-points, spin-polarised): 9.8 min on 16 vCPUs (Intel Xeon).", "UppASD, classical Heisenberg Monte Carlo temperature scan with the model's ground state and spin waves (8 spins and 408 couplings per cell, supercells of some thousands of spins): 4.7 min on 2 vCPUs (AMD EPYC).", "UppASD, classical Heisenberg Monte Carlo temperature scan on a larger sample (a supercell of some tens of thousands of spins): 16 min on 4 vCPUs (AMD EPYC).", "Together these used 3.9 vCPU-hours."]}}